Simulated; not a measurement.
{"formula": "CaSnSiO5", "space_group": "C2/c", "property": "the elastic constants, and the bulk, shear and Young's moduli", "method": {"name": "small strains, starting from the crystal as relaxed in rVV10", "program": "VASP 6.6.1", "run_in": "rVV10", "as_run": ["VASP strained the relaxed crystal, in rVV10."], "in_general": "The cell is strained slightly along each independent direction, its atoms are relaxed, and the elastic constants are read from the stresses, in the ground state's own method and magnetic order. The moduli are Hill's means for a dense polycrystal at 0 K. They say how a perfect crystal gives at first, and nothing of when it yields or breaks. Our DFT code, VASP or ABINIT gives the forces and stresses, and our own scripts fit the constants to them. Outside our DFT code they also relax the atoms, and they correct VASP's stress for its cutoff."}, "notes": ["VASP strained the relaxed crystal, in rVV10."], "caution": "Some of these results are doubtful; see the notes after them.", "structure": {"cell": {"a": 6.748, "b": 9.024, "c": 7.224, "beta": 113.32}, "sites": [["Ca", "4e", 0, 0.3385, 0.25], ["Sn", "4a", 0, 0, 0], ["Si", "4e", 0, 0.6812, 0.25], ["O", "4e", 0, 0.0912, 0.25], ["O", "8f", 0.113, 0.2136, 0.6299], ["O", "8f", 0.1722, 0.4337, 0.9156]], "relaxed_in": "rVV10", "starting_structure": "a measured one from the Crystallography Open Database"}, "values": {"bulk_modulus_in_GPa": null, "shear_modulus_in_GPa": null, "Young's_modulus_in_GPa": null}, "notes_on_the_results": {"notes": ["Stiffness: a strain of about 1% moves atoms by up to 0.21 Å, too far for the stresses to be taken as linear in it, so there are no reliable elastic constants. The crystal is very soft along that motion, or unstable. Atoms of the site Ca move furthest, one of them roughly along c, under the strain ε₅ = −1.5%, ε₆ = +1.5% (x along a and y in the plane of a and b).", "A linear fit to the stresses all the same gives, in GPa, C₁₁ = 174, C₁₂ = 68.5, C₁₃ = 59.1, C₂₂ = 288, C₂₃ = 85.9, C₃₃ = 189, C₄₄ = 31.6, C₅₅ = 74.6, C₆₆ = 9.8, C₁₅ = 35.7, C₂₅ = 4.0, C₃₅ = −13.0, C₄₆ = 39.7 (atoms relaxed under strains of about 1%, x along a and y in the plane of a and b). By those the crystal would be mechanically unstable. These numbers may be far off, and don't count as results."]}, "run_times": {"this_calculation": ["The learned potential PET-OMat, finite-difference Hessian to precondition DFT's relaxation, 8 runs (16 atoms): 9 to 11 s each on 4 vCPUs (AMD EPYC), summing to 78 s.", "VASP, rVV10 relaxation in a fixed cell for the elastic constants, 8 runs (16 atoms, 100 k-points): from 2.8 min (3 steps) to 20 min (10 steps) on 32 vCPUs, summing to 68 min.", "Together these used 36 vCPU-hours."]}}